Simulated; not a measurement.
{"step": "CoCp(CO)2* + O* → Co(cyclo[CCHCHCHCH])(CO)2* + OH*", "abbreviations": {"Cp": "cyclopentadienyl, C5H5"}, "face": "Co(0001)", "about": "Part of a network of reactions for the thermal atomic layer deposition of Co on itself. The slab was cut from the crystal at rev-vdW-DF2's lattice (a = 2.478, c = 4.003 Å), and is 6.0 Å thick, with its lowest 50% of atoms held. It's a magnet in rev-vdW-DF2, with up to 1.7 μB on an atom, and the learned potentials that proposed its structures take no spin. In rev-vdW-DF2's tests of this slab with Cl, CO and an adatom, a finer k-mesh than the energies' moved an energy of adsorption by up to 0.02 eV (1.2%), a wider cell (where the site was the same) by 0.01 eV (0.7%), and more held layers by 0.02 eV (0.9%), where the percentages are of those energies' mean size. r²SCAN+rVV10 makes the clean slab a stronger magnet than rev-vdW-DF2 does (1.80 μB an atom against 1.67), and can stand apart on it: counted from CH₄ and H₂, it puts a C atom 0.67 eV higher, against at most 0.13 on the pure metals without spin.", "method": "Plane-wave PAW DFT in our DFT code. rev-vdW-DF2 made the structures and vibrations, from starts that learned potentials proposed, and r²SCAN+rVV10, optB88-vdW and RPBE are single points on those structures. optB88-vdW is close kin to rev-vdW-DF2, so their agreement shows little, and RPBE has no dispersion, so it binds large fragments too weakly. A star marks what is adsorbed. Each fragment is alone in its cell on a clean face, where a film that grows is crowded and rough. Energies are electronic, with no zero-point energy unless they say so. The slab is Co100, with its lowest 50 atoms held, in a cell of 1.33 nm² by 22.5 Å, with a dipole correction. Its k-mesh is 2×2 shifted for structures and 2×2 shifted for energies, which are extrapolated from a Gaussian smearing of 0.2 eV. Each energy had a search for lower electronic states. rev-vdW-DF2's also tested for a magnet, and the other methods have spin only where it found one. Wavenumbers are with the slab held still, so by the reduced mass the stretch of a bond to one of its atoms is too low, by up to about half where that atom is much the lighter. Reactants and products are each at their lowest found, and apart, from runs that aren't among those timed here. For a metal complex that any cycle doses, a whole silane, H2, O2, O3 and N2O, that is only among the forms in which it lands from the gas. Atoms count as bonded within 1.22 times the sum of their covalent radii plus 0.1 Å, and hollows of different stacking aren't told apart.", "search": "The learned potential PET-MAD began 18 scans and 40 guesses with the bonds half made, and refined the lowest, which it also tried at 24 other places. Another learned potential climbed from 32 copies of the lowest tops. DFT tried 3 of the lowest paths, and a lower one may exist. Moves between sites and conformers are taken to be faster than the step. One calculator jumped between all these structures, which is the likely cause of any warning on its trajectory's energy.", "known_errors": ["Against 15 barriers of small molecules on Ru, Rh, Ir and NiAl, derived from measurements (three are those of functionals that match molecular beams, one of them RPBE), the mean absolute error was 0.41 eV (46% of the mean size) in rev-vdW-DF2, 0.50 (55%) in r²SCAN+rVV10, 0.35 (39%) in optB88-vdW and 0.16 (18%) in RPBE. On average rev-vdW-DF2 put the 7 from the gas 0.56 eV (77%) too low, the 5 splittings on the surface 0.29 eV (31%) too low and the 3 recombinations 0.28 eV (22%) too high. In rev-vdW-DF2, 29 differences between them of over 0.2 eV (0.87 on average) were 58% off, and 86% had the right sign. So rev-vdW-DF2 missed our pass mark (0.2 eV and 25%, with differences under 50% off and 85% right in sign). RPBE met it. Trends between faces are barely tested. No measured case had a halogen, a precursor or a large ligand, or was on Mo or a silicide.", "In all 26 whole reactions that were checked against tabulated enthalpies (of metal halides, carbonyls and RuO₄), all four methods put the way from the gaseous precursor to the film too far uphill, by a mean 1.6 to 1.9 eV a molecule (47% to 57% of the mean size). Their spread doesn't show this error, and how it's shared among the steps is unknown.", "A random 162 steps were searched again on PET-MAD alone, about three times as hard and from another seed. In rev-vdW-DF2 its top was over 0.1 eV lower (about 14% of a typical barrier) in 24, and that much higher in 11. Only 10 of the lower ones were converged saddles that lead to the products, and those were at most 0.5 eV lower.", "As a test of the program alone, VASP made r²SCAN+rVV10 single points on the same structures for 1099 steps of smaller fragments without spin. Its barriers differed from our DFT code's by a mean 0.004 eV (0.6% of their mean size), and by at most 0.03."], "outcome": "The top is a saddle that was converged on DFT's forces, with a negative curvature along its mode. DFT relaxations from its two sides gave the structures before and after it. Those could stop at 0.05 eV/Å, so either may be a shelf and no true minimum.", "top_above_the_reactants_eV": {"rev-vdW-DF2": 1.25, "r²SCAN+rVV10": 1.07, "optB88-vdW": 1.33, "RPBE": 1.45, "range": "0.38 eV, 30% of their mean size (0.26 eV without RPBE)"}, "reaction_energy_eV": {"rev-vdW-DF2": 0.22, "r²SCAN+rVV10": 0.11, "optB88-vdW": 0.3, "RPBE": 0.71, "range": "0.60 eV, 179% of their mean size (0.19 eV without RPBE)", "signs": "agree"}, "rates": {"about": "By transition-state theory, at kT/h over the highest in free energy of the top and the two sides, with no tunnelling, diffusion or count of equivalent paths. Where two fragments meet, a constant is per site, and is to be multiplied by both coverages. The adsorbate's atoms vibrate harmonically on a rigid slab, with imaginary modes and those under 50 cm⁻¹ raised to that, which understates the entropy of what is loosely bound.", "°C": [200, 300, 400], "forward": {"rev-vdW-DF2_zero_point_change_to_the_top_eV": -0.2, "rev-vdW-DF2_prefactor_over_the_top_at_300_°C_per_s": "5.0e+12", "log10_rate_constant_per_s": {"rev-vdW-DF2": [1.4, 3.4, 4.9], "r²SCAN+rVV10": [3.4, 5.1, 6.3], "optB88-vdW": [0.6, 2.8, 4.3], "RPBE": [-0.7, 1.7, 3.4], "range": [4.1, 3.4, 2.9], "range_without_RPBE": [2.8, 2.3, 2.0]}}, "backward": {"rev-vdW-DF2_zero_point_change_to_the_top_eV": -0.09, "rev-vdW-DF2_prefactor_over_the_top_at_300_°C_per_s": "3.3e+12", "log10_rate_constant_per_s": {"rev-vdW-DF2": [2.4, 4.2, 5.4], "r²SCAN+rVV10": [3.3, 4.9, 6.0], "optB88-vdW": [2.5, 4.2, 5.5], "RPBE": [5.7, 6.8, 7.7], "range": [3.3, 2.6, 2.3], "range_without_RPBE": [0.9, 0.7, 0.6]}}}, "in_rev-vdW-DF2": {"apart": {"CoCp(CO)2*": "Co to 3 Co; C to 3 Co (×2); O to 1 Co (×2)", "O*": "O to 3 Co", "Co(cyclo[CCHCHCHCH])(CO)2*": "Co to 3 Co; C to 1 Co (×6); C to 3 Co", "OH*": "O to 3 Co"}, "along_the_path": {"before": {"eV_against_the_top_on_the_structures_mesh": -1.3, "parting_C4–H5_Å": 1.09, "forming_H5–O16_Å": 2.61, "bonded": "Co to 3 Co; C to 3 Co (×2); O to 1 Co (×2); O to 3 Co"}, "top": {"eV_against_the_top_on_the_structures_mesh": 0.0, "parting_C4–H5_Å": 1.51, "forming_H5–O16_Å": 1.2, "bonded": "Co to 4 Co; C to 1 Co; C to 3 Co (×2); O to 1 Co (×2); O to 3 Co"}, "after": {"eV_against_the_top_on_the_structures_mesh": -0.53, "parting_C4–H5_Å": 3.3, "forming_H5–O16_Å": 0.97, "bonded": "Co to 3 Co; C to 1 Co; C to 3 Co (×2); O to 1 Co (×2); O to 3 Co"}}, "at_the_top": {"bonds_to_the_slab_Å": {"Co1–Co(s)": [2.4, 2.4, 2.68, 2.74], "C4–Co(s)": [2.11], "C12–Co(s)": [1.97, 2.05, 2.08], "O13–Co(s)": [2.16], "C14–Co(s)": [1.97, 2.06, 2.08], "O15–Co(s)": [2.17], "O16–Co(s)": [1.93, 1.93, 2.12]}, "own_bonds_Å": {"Co1–C2": 2.1, "Co1–C4": 2.13, "C2–C4": 1.46, "Co1–C6": 2.1, "C4–C6": 1.46, "Co1–C8": 2.1, "C6–C8": 1.43, "Co1–C10": 2.1, "C2–C10": 1.43, "C8–C10": 1.42, "Co1–C12": 1.91, "C12–O13": 1.24, "Co1–C14": 1.91, "C14–O15": 1.23, "H5–O16": 1.2}, "bader_charge_e": -1.86, "bader_charges_e": {"Co1": 0.56, "C2": -0.11, "C4": -0.36, "C6": -0.11, "C8": -0.09, "C10": -0.09, "C12": 0.39, "O13": -1.07, "C14": 0.39, "O15": -1.07, "O16": -1.06}, "work_function_eV": {"clean": 5.22, "with_it": 4.75}, "d_band_centre_of_the_bonded_atoms_when_clean_eV": -1.39, "moment_of_the_cell_μB": {"clean": 165.6, "with_it": 164.02}, "largest_move_of_a_slab_atom_Å": 0.28, "wavenumbers_cm-1": "1412i 80 87 116 137 151 159 176 181 211 219 277 293 318 333 341 372 384 391 411 420 457 506 564 594 812 814 820 847 881 905 993 1007 1045 1058 1091 1117 1180 1263 1316 1364 1400 1482 1499 3093 3094 3135 3148", "structure_Å": "Co1 0.00 0.00 1.95; C2 -1.14 1.48 2.91; H3 -2.18 1.70 2.67; C4 0.00 2.11 2.27; H5 0.00 3.56 1.84; C6 1.14 1.47 2.91; H7 2.19 1.69 2.67; C8 0.71 0.51 3.87; H9 1.35 -0.14 4.46; C10 -0.71 0.51 3.87; H11 -1.36 -0.13 4.46; C12 1.39 -1.22 1.50; O13 2.29 -1.76 2.14; C14 -1.40 -1.22 1.50; O15 -2.29 -1.76 2.15; O16 -0.01 4.66 1.36; Co(s) -1.35 0.01 -0.04; Co(s) 0.00 -2.09 0.27; Co(s) 1.34 0.01 -0.04; Co(s) 0.00 2.07 0.16; Co(s) 2.52 -2.19 0.04; Co(s) -2.52 -2.19 0.04; Co(s) 1.31 4.24 0.02; Co(s) 0.00 6.38 0.12; Co(s) -1.31 4.24 0.02"}}, "notes": ["Whatever has over nine atoms other than H is in a wider cell than the rest. Each energy is taken against its own cell's clean slab."], "doubts": ["Some of these results are doubtful; see the notes after them."], "notes_on_the_results": {"doubts": ["CoCp(CO)2* changes the cell's moment by -2.1 μB in rev-vdW-DF2, but by +0.0 in r²SCAN+rVV10, so their magnetic states may differ.", "Co(cyclo[CCHCHCHCH])(CO)2* has a ligand that touches its Co only by another atom than the usual C, which is 2.37 Å away.", "Co(cyclo[CCHCHCHCH])(CO)2* changes the cell's moment by -2.9 μB in rev-vdW-DF2, but by +1.1 in r²SCAN+rVV10, so their magnetic states may differ.", "Co(cyclo[CCHCHCHCH])(CO)2* has a ring that lies on the slab, and holds its Co by only one carbon, so it's well on the way to splitting.", "The top changes the cell's moment by -1.6 μB in rev-vdW-DF2, but by +1.1 in r²SCAN+rVV10, so their magnetic states may differ."]}, "run_times": ["a search for a fragment's poses with the learned potential PET-MAD (115 atoms): 2,870 s on 16 vCPUs (Intel Xeon).", "a search for a step's saddles with the learned potential PET-MAD (116 atoms): 2,013 s on 16 vCPUs (Intel Xeon).", "rev-vdW-DF2 search for a saddle and its ends in our DFT code, with the learned potential PET-MAD choosing the steps, 2 runs (116 atoms): 1,620 to 2,286 s each on 16 vCPUs (AMD EPYC).", "rev-vdW-DF2 relaxation of a slab in our DFT code (100 atoms): 225 s on 16 vCPUs (AMD EPYC).", "rev-vdW-DF2 single point on a slab in our DFT code, with a search for lower electronic states, 3 runs (100 to 116 atoms): 259 to 1,097 s each on 16 vCPUs (AMD EPYC, Intel Xeon).", "r²SCAN+rVV10 single point on a slab in our DFT code, with a search for lower electronic states, 2 runs (100 to 116 atoms): 455 to 600 s each on 16 vCPUs (AMD EPYC).", "optB88-vdW single point on a slab in our DFT code, with a search for lower electronic states, 2 runs (100 to 116 atoms): 285 to 451 s each on 16 vCPUs (AMD EPYC, Intel Xeon).", "RPBE single point on a slab in our DFT code, with a search for lower electronic states, 2 runs (100 to 116 atoms): 281 to 420 s each on 16 vCPUs (AMD EPYC, Intel Xeon).", "searches for saddles and their ends with a learned potential, and not DFT (116 atoms): 15 s on one shared H100.", "rev-vdW-DF2 force constants of an adsorbate by finite differences in our DFT code, 3 runs (116 atoms): 1,467 to 2,645 s each on 16 vCPUs (AMD EPYC)."]}